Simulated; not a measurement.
{"material": "amorphous SiO₂/largely crystalline HfO₂ with an oxide layer of 75% P and 25% La", "family": "dipole layers between amorphous silica and largely crystalline hafnia", "design": {"dopant": "La", "codopant": "P", "share": 75}, "added_cations_1e14_per_cm2": {"La": 1.81, "P": 5.44}, "method": "Learned potentials made this structure. NEP89 quenched the two films, and PET-MAD relaxed them, and then, with every mass set to 25 u, melted the middle of the stack at 5000 K, held it at 3200 K for 4.5 ps, cooled it to 1400 K in 9 ps and then to 100 K, and relaxed it. r²SCAN at 500 eV (PAW, Γ point, dipole correction) then relaxed it for up to 12 steps, towards 0.12 eV/Å. Atoms tagged 0 stayed where the potentials put them, and those tagged 2 moved as one body. The undoped stacks' and crystalline oxides' values were calculated beforehand in the DFT code, with the same PAW files. A threshold shift is the vacuum step of a blank, which is the same stack with a layer of HfO₂, less this stack's. In trials with P alone, no chain of bonds joined the silica to the hafnia in 3 of 16 cells. The shift of such a cell is that of two separate faces with the oxide between them, and not of a bonded gate stack.", "check_against_measurements": "This method missed its check: for six elements, differences between mean shifts were 0.32 V off, where 0.25 was allowed and predicting no change gives 0.44. That supports a large change's direction, and not its size. The other quantities are unchecked. No measured shift was compared for P.", "limits": "There is no silicon channel, gate metal or fixed charge, and the layer was put at the interface by hand. The potentials have no explicit long-range electrostatics. PET-MAD's energies favour large dipoles more than r²SCAN's do, so it probably exaggerates differences between layers. The slab's free faces can set its gap. The melt's height is fixed by an assumed volume for each oxide, which the added thickness mostly repeats.", "note": "This is one small glass. Its step scatters from glass to glass by 0.6 to 1.2 V, depending on the layer, so only the mean of many is a prediction. A state's shares are as the DFT code divides it among the atoms, and another division would give other shares.", "zero_of_the_shifts": "The blank only adds HfO₂ to HfO₂, which should shift nothing, yet its vacuum step lies 0.26 ± 0.05 V from that of the stack with no layer, for an unknown cause. So the zero of these shifts is unsure by about that much, and those from the blank were mostly more negative than the measured ones.", "threshold_shift_of_all_cells_V": {"mean": -0.51, "standard_error": 0.103, "cells": 127, "mean_from_the_stack_with_no_layer": -0.246}, "r2SCAN": {"vacuum_step_hafnia_less_silica_eV": -0.631, "slab_gap_eV": 4.2, "highest_filled_state_shares": {"Si": 0.0, "O": 0.96, "Hf": 0.04, "P": 0.0, "La": 0.0}, "lowest_empty_state_shares": {"Si": 0.0, "O": 0.36, "Hf": 0.61, "P": 0.0, "La": 0.02}, "threshold_shift_V": -1.221, "largest_force_left_eV_per_angstrom": 0.105, "dopants": {"La": {"effective_coordination_number": 3.91, "oxygen_bond_angstrom": 2.353, "share_of_its_oxygens_on_Si": 0.3, "share_of_its_oxygens_on_Hf": 0.4}, "P": {"effective_coordination_number": 3.94, "oxygen_bond_angstrom": 1.536, "share_of_its_oxygens_on_Si": 0.09, "share_of_its_oxygens_on_Hf": 0.74}}, "Si_O_Si_bridges": 46, "oxygens_on_one_Si": 4, "O_O_bonds": 0}, "structure_from_the_learned_potentials": {"cell_angstrom": [10.5, 10.5, 30.0], "elements": "Si Si Si O O O O O Si O O O O O O O O O Si O Si O O O Si O O O O O Si O Si O O Si Si O Si Si Si O O O Si O O O Si O O Si O Si Si O O O O O O O O Si O O O Si Si O Si Si Hf O O Hf Hf O Hf O O O O O O Hf O Hf O Hf Hf O O Hf Hf O O O O Hf O O Hf O O O O Hf Hf Hf O Hf O O O O O Hf O O O O O Hf O Hf Hf O Hf O O O Hf O Hf O O O O O Hf O O O O O P O O P P O La O O P O La P O P O O O O O O O O O", "tags": "10100011001001011011010010101011010110001111011001101101000110010101100012212221222112122222121212221112112111221111212111212122111122222121112111111111111111111111111111", "positions_angstrom": [[5.913, 7.675, 11.274], [5.356, 6.507, 5.774], [5.562, 1.479, 9.093], [4.18, 5.397, 5.613], [1.628, 4.806, 5.541], [1.114, 8.47, 7.708], [4.435, 1.776, 10.256], [5.05, 4.004, 12.399], [8.049, 5.33, 5.986], [6.78, 2.412, 8.439], [7.334, 7.019, 11.568], [6.089, 2.103, 5.922], [2.906, 4.525, 7.837], [3.319, 1.982, 12.439], [0.042, 10.028, 5.909], [5.932, 1.331, 12.287], [4.863, 6.639, 12.036], [6.75, 5.894, 5.181], [2.986, 5.576, 9.042], [5.778, 9.182, 11.899], [1.043, 8.726, 6.116], [5.494, 7.879, 9.712], [2.514, 9.02, 5.557], [9.442, 9.755, 8.242], [0.423, 1.818, 9.447], [4.476, 9.098, 7.46], [10.47, 5.379, 11.681], [7.927, 3.803, 6.494], [1.591, 7.647, 11.925], [8.487, 1.21, 6.691], [9.593, 4.309, 10.732], [2.822, 10.129, 11.482], [0.017, 8.71, 8.866], [1.912, 1.586, 10.018], [3.513, 2.834, 5.9], [3.099, 1.192, 11.012], [9.584, 0.426, 11.852], [0.571, 7.324, 5.455], [4.574, 1.642, 6.273], [4.758, 7.742, 8.294], [4.838, 2.418, 12.801], [9.868, 0.984, 10.372], [6.394, 0.303, 9.865], [5.049, 2.413, 14.462], [0.358, 5.767, 5.894], [0.088, 3.332, 9.888], [0.909, 9.289, 10.029], [5.62, 6.753, 7.357], [9.351, 6.058, 8.42], [1.655, 5.841, 9.907], [8.821, 5.04, 9.515], [4.083, 9.208, 5.879], [4.114, 5.018, 10.097], [1.423, 6.076, 11.497], [9.804, 0.37, 7.113], [9.704, 7.395, 9.264], [4.896, 7.964, 5.155], [0.142, 5.61, 7.515], [4.504, 1.344, 7.878], [8.096, 10.321, 11.854], [2.626, 5.265, 12.264], [0.369, 1.413, 7.818], [4.37, 0.25, 5.456], [4.154, 5.215, 11.711], [9.456, 5.36, 5.159], [0.262, 9.938, 12.378], [3.315, 7.041, 8.46], [1.452, 9.215, 11.528], [6.539, 0.043, 11.475], [8.207, 6.273, 7.306], [3.06, 4.377, 6.214], [7.349, 2.369, 6.903], [2.254, 7.254, 16.752], [9.994, 5.207, 24.789], [6.498, 8.014, 24.844], [8.083, 7.438, 20.461], [1.248, 9.165, 24.413], [9.996, 10.457, 24.79], [8.245, 3.915, 24.418], [2.303, 8.872, 15.324], [1.246, 7.696, 23.023], [1.245, 5.171, 22.831], [2.995, 5.208, 24.785], [1.952, 8.788, 20.513], [8.819, 10.08, 17.465], [2.996, 1.332, 23.315], [1.461, 1.006, 18.944], [8.248, 9.164, 24.418], [6.493, 2.765, 24.845], [6.495, 1.328, 23.32], [1.246, 3.916, 24.413], [8.244, 2.444, 23.031], [7.449, 4.37, 18.202], [2.997, 6.582, 23.315], [7.406, 6.121, 17.241], [4.754, 10.421, 22.832], [7.281, 9.176, 20.479], [2.997, 8.018, 24.84], [4.752, 5.172, 22.833], [4.746, 3.915, 24.415], [1.501, 9.191, 17.514], [5.576, 3.673, 20.248], [8.306, 0.384, 20.6], [8.247, 7.694, 23.029], [3.133, 5.433, 16.506], [4.413, 3.434, 17.519], [8.245, 5.168, 22.835], [1.358, 6.994, 20.444], [10.047, 8.688, 18.065], [1.178, 0.086, 20.688], [4.749, 7.696, 23.027], [9.994, 1.329, 23.318], [6.212, 7.28, 18.594], [10.042, 1.219, 21.219], [8.74, 0.182, 14.796], [6.508, 6.439, 21.159], [8.245, 10.419, 22.835], [6.39, 2.75, 18.68], [6.496, 5.206, 24.792], [7.108, 7.603, 15.808], [3.042, 6.205, 21.147], [1.13, 6.937, 18.455], [1.244, 10.421, 22.831], [7.513, 9.469, 16.054], [9.999, 8.017, 24.841], [4.791, 0.166, 20.647], [4.75, 9.165, 24.416], [1.244, 2.444, 23.024], [2.974, 1.889, 17.944], [4.733, 1.347, 19.026], [6.465, 1.122, 21.195], [8.747, 7.178, 18.56], [6.498, 6.579, 23.319], [4.747, 2.446, 23.025], [9.995, 6.58, 23.316], [6.497, 10.455, 24.794], [2.998, 10.458, 24.783], [4.101, 7.944, 17.358], [2.994, 2.768, 24.839], [1.556, 3.073, 17.415], [4.885, 5.39, 20.675], [3.021, 0.935, 21.179], [9.996, 2.767, 24.842], [9.95, 6.846, 21.128], [6.057, 9.539, 17.524], [6.138, 0.199, 15.029], [4.33, 4.971, 17.321], [9.002, 5.642, 15.99], [9.579, 1.652, 12.962], [6.249, 1.7, 15.161], [9.911, 6.729, 15.323], [9.508, 6.848, 13.875], [10.126, 2.037, 17.5], [9.648, 2.575, 15.278], [6.524, 2.128, 16.571], [8.952, 1.614, 14.374], [9.705, 8.083, 16.071], [7.804, 5.502, 13.095], [5.252, 8.446, 18.228], [5.592, 5.406, 16.578], [1.903, 10.051, 16.22], [7.459, 2.251, 14.246], [4.18, 5.546, 18.744], [0.884, 6.368, 15.519], [9.89, 9.498, 19.915], [4.655, 8.982, 19.547], [8.475, 3.842, 11.767], [0.741, 0.439, 15.913], [3.135, 0.421, 16.591], [8.046, 1.697, 19.098]]}, "structure_after_r2SCAN": {"cell_angstrom": [10.5, 10.5, 30.0], "elements": "Si Si Si O O O O O Si O O O O O O O O O Si O Si O O O Si O O O O O Si O Si O O Si Si O Si Si Si O O O Si O O O Si O O Si O Si Si O O O O O O O O Si O O O Si Si O Si Si Hf O O Hf Hf O Hf O O O O O O Hf O Hf O Hf Hf O O Hf Hf O O O O Hf O O Hf O O O O Hf Hf Hf O Hf O O O O O Hf O O O O O Hf O Hf Hf O Hf O O O Hf O Hf O O O O O Hf O O O O O P O O P P O La O O P O La P O P O O O O O O O O O", "tags": "10100011001001011011010010101011010110001111011001101101000110010101100012212221222112122222121212221112112111221111212111212122111122222121112111111111111111111111111111", "positions_angstrom": [[5.931, 7.69, 11.274], [5.356, 6.507, 5.774], [5.567, 1.478, 9.097], [4.18, 5.397, 5.613], [1.628, 4.806, 5.541], [1.114, 8.47, 7.708], [4.445, 1.782, 10.254], [5.031, 3.999, 12.4], [8.049, 5.33, 5.986], [6.78, 2.412, 8.439], [7.37, 7.084, 11.609], [6.089, 2.103, 5.922], [2.906, 4.525, 7.837], [3.369, 1.955, 12.479], [0.042, 10.028, 5.909], [5.975, 1.356, 12.282], [4.868, 6.66, 11.998], [6.75, 5.894, 5.181], [2.998, 5.572, 9.049], [5.8, 9.203, 11.888], [1.043, 8.726, 6.116], [5.516, 7.88, 9.702], [2.514, 9.02, 5.557], [9.442, 9.755, 8.242], [0.434, 1.831, 9.45], [4.476, 9.098, 7.46], [10.476, 5.451, 11.688], [7.927, 3.803, 6.494], [1.645, 7.675, 11.9], [8.487, 1.21, 6.691], [9.594, 4.338, 10.754], [2.847, 10.138, 11.449], [0.017, 8.71, 8.866], [1.917, 1.618, 10.05], [3.513, 2.834, 5.9], [3.121, 1.211, 11.032], [9.618, 0.463, 11.825], [0.571, 7.324, 5.455], [4.574, 1.642, 6.273], [4.758, 7.742, 8.294], [4.886, 2.427, 12.832], [9.868, 0.962, 10.318], [6.415, 0.313, 9.866], [5.199, 2.414, 14.478], [0.358, 5.767, 5.894], [0.081, 3.331, 9.944], [0.912, 9.292, 10.021], [5.62, 6.753, 7.357], [9.351, 6.058, 8.42], [1.659, 5.835, 9.906], [8.833, 5.029, 9.508], [4.083, 9.208, 5.879], [4.122, 5.011, 10.095], [1.46, 6.106, 11.496], [9.804, 0.37, 7.113], [9.704, 7.393, 9.262], [4.896, 7.964, 5.155], [0.142, 5.61, 7.515], [4.504, 1.344, 7.878], [8.126, 10.371, 11.889], [2.645, 5.282, 12.262], [0.369, 1.413, 7.818], [4.37, 0.25, 5.456], [4.182, 5.221, 11.713], [9.456, 5.36, 5.159], [0.29, 9.974, 12.358], [3.315, 7.041, 8.46], [1.476, 9.239, 11.513], [6.566, 0.064, 11.481], [8.207, 6.273, 7.306], [3.06, 4.377, 6.214], [7.349, 2.369, 6.903], [2.745, 7.64, 16.758], [10.554, 5.564, 24.805], [7.058, 8.371, 24.86], [8.654, 7.781, 20.543], [1.808, 9.522, 24.43], [10.556, 10.814, 24.806], [8.805, 4.271, 24.434], [2.834, 9.194, 15.27], [1.806, 8.052, 23.039], [1.804, 5.527, 22.847], [3.555, 5.564, 24.801], [2.499, 9.192, 20.512], [9.317, 10.42, 17.452], [3.556, 1.688, 23.331], [1.964, 1.382, 18.935], [8.808, 9.521, 24.434], [7.053, 3.121, 24.861], [7.055, 1.685, 23.336], [1.806, 4.272, 24.429], [8.804, 2.8, 23.048], [7.979, 4.564, 17.985], [3.557, 6.938, 23.331], [7.857, 6.419, 17.281], [5.314, 10.777, 22.848], [7.861, 9.512, 20.508], [3.557, 8.374, 24.856], [5.311, 5.528, 22.849], [5.306, 4.272, 24.431], [1.869, 9.589, 17.378], [6.153, 4.092, 20.156], [8.842, 0.754, 20.594], [8.807, 8.051, 23.045], [3.552, 5.794, 16.529], [4.822, 3.785, 17.54], [8.805, 5.524, 22.851], [1.932, 7.394, 20.466], [10.507, 9.015, 18.09], [1.718, 0.486, 20.692], [5.309, 8.052, 23.043], [10.554, 1.686, 23.334], [6.614, 7.497, 18.697], [10.571, 1.58, 21.233], [9.073, 0.447, 14.796], [7.071, 6.786, 21.194], [8.805, 10.775, 22.851], [6.875, 3.034, 18.628], [7.055, 5.562, 24.808], [7.493, 7.844, 15.829], [3.614, 6.626, 21.181], [1.634, 7.373, 18.475], [1.804, 10.777, 22.847], [7.973, 9.693, 16.091], [10.559, 8.373, 24.857], [5.314, 0.544, 20.669], [5.31, 9.522, 24.432], [1.804, 2.801, 23.04], [3.447, 2.205, 17.892], [5.218, 1.666, 19.014], [7.001, 1.486, 21.193], [9.188, 7.497, 18.593], [7.057, 6.935, 23.335], [5.307, 2.802, 23.042], [10.555, 6.936, 23.333], [7.056, 10.812, 24.81], [3.557, 10.814, 24.8], [4.545, 8.326, 17.473], [3.554, 3.124, 24.855], [2.021, 3.321, 17.232], [5.433, 5.78, 20.677], [3.555, 1.329, 21.199], [10.556, 3.123, 24.858], [10.535, 7.215, 21.146], [6.616, 9.773, 17.649], [6.467, 0.286, 15.064], [4.725, 5.32, 17.381], [9.424, 5.981, 15.946], [9.694, 1.78, 12.821], [6.47, 1.793, 15.146], [10.311, 7.105, 15.322], [9.963, 7.194, 13.854], [10.582, 2.351, 17.298], [9.848, 2.896, 15.073], [6.756, 2.297, 16.529], [9.147, 1.855, 14.267], [10.013, 8.451, 16.056], [8.237, 5.79, 13.175], [5.737, 8.733, 18.342], [5.997, 5.772, 16.677], [2.364, 10.403, 16.088], [7.618, 2.378, 14.171], [4.51, 5.864, 18.806], [1.281, 6.813, 15.585], [10.432, 9.867, 19.903], [5.191, 9.303, 19.664], [8.497, 3.976, 11.844], [1.249, 0.793, 15.656], [3.588, 0.748, 16.54], [8.549, 2.008, 19.05]]}, "run_times": ["melt and quench of 2 cells with the learned potential PET-MAD, 64 runs (170 atoms): 2,454 to 5,757 s each on 4 vCPUs (AMD EPYC, Intel Xeon).", "r²SCAN relaxation, 128 runs (170 atoms): 108 to 1,222 s each on 16 vCPUs (AMD EPYC, Intel Xeon).", "HSE06 single point, 4 runs (170 atoms): 408 to 921 s each on 16 vCPUs (AMD EPYC, Intel Xeon)."]}